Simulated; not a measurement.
{"what": "Modifying a surface, as before an etch: N replaced by 3 F, on GaN(0001), with three F for every four top Ga atoms", "coverage": "2 exchanges in the cell, which is 1.9 per nm², or 1/6 for each (1×1) cell of the unreconstructed face", "series": "The coverage changes, through 1, 2, 3, 4 and 6 in the cell.", "method": "Plane-wave PAW DFT in our DFT code, with a smooth cutoff centred on 570 eV, a Γ-centred 2×2 mesh, a dipole correction, and Gaussian smearing of 0.02 eV, extrapolated to zero. Slabs and gases were relaxed in r²SCAN+rVV10. RPBE, rev-vdW-DF2 and HSE06 are single points on the r²SCAN+rVV10 structures and lattice, and of those only rev-vdW-DF2 has dispersion. The cell keeps the untreated lattice, so a modified layer can be strained. Energies have no zero-point, thermal or spin–orbit terms, and none is a barrier. Each slab's energy had a search for lower electronic states, spin-polarised ones included (a lighter one in HSE06). Each gas is the lowest of a few shapes, in each functional's own lowest spin, which needn't be the measured ground state.", "starting_surface": "Ga₄₈F₉H₉N₄₈, over 104.9 Å². The slab was cut from the bulk crystal, with 4 bilayers, and H on three in four of the back's N atoms, which fills its bands. The lowest 2 bilayers and those H are held. The top's arrangement is the lowest in DFT of several that annealing with the learned potential PET-MAD-S proposed. The slab is undoped, so the field of the crystal's spontaneous polarisation isn't screened by carriers. In the pattern that was calculated for this cell, two F in three lean into uneven bridges.", "search": "Basin hopping with short anneals, on the learned potentials PET-MAD-XS and PET-MAD-S (1.6), which have no spin, tried 5,289 structures, with the added atoms on the surface, in its bonds and beneath it. From the lowest, 200 more were tried on another learned potential. The lowest structures on like materials were also tried here, first on a learned potential. The surface's own atoms could move, but none was added or lost beyond the exchange, which fixes only the net composition. A structure didn't count if a molecule had come off, if two like added atoms had bonded, if one lay among the held atoms, or if it stood over 6 Å above the starting top. DFT calculated 21 of them and relaxed 21, with PET-MAD-S choosing the optimiser's steps. The lowest in this cell needn't be the real surface's form, nor one that it can reach.", "known_errors": "This surface's values haven't been checked against measurements. On elemental metals, r²SCAN+rVV10 overbound 14 measured adatoms by a mean 12% of their bonds (0.41 eV), and RPBE erred by 5%. Against nine measured enthalpies of reactions among main-group gases, the bare electronic energies were off by a mean 2% (0.16 eV) in r²SCAN+rVV10, 8% in RPBE, 5% in rev-vdW-DF2 and 2% in HSE06. Against four of tungsten's fluorides, which also lack spin–orbit coupling, r²SCAN+rVV10 overbound by a mean 7% (0.9 eV). Removal energies haven't been checked against measurements, and aren't etch rates. They can jump by several eV between coverages, with how well the hole heals. Of about 1,600 whose remaining atoms another calculation also reached, a fifth were over 10% lower with the rest in its lowest known form. RPBE's removal energies can be far below the others'. In one test each on Si, TiN and HfO₂, relaxing the slabs in RPBE at its own volume raised them by 1, 5 and 19% (up to 0.65 eV), which closed under a fifth of that difference. A second search, twice as hard and from another seed, ended over 0.05 eV a cell above or below the first in 3 of 78 plain overlayers, and in 33 of 76 rebuilt layers. Those 33 differed by a median 3% of the mean reaction energy (0.04 eV), and four by over 10%. On the same structures and one k-point, VASP differed from our DFT code by a mean 0.7% in both 173 reaction energies (0.01 eV) and 100 removal energies (0.03 eV). Lower structures can still have been missed. A rebuilt layer's shift of levels depends on the structure that its search ended in, which all the methods share. In 76 such layers a second search moved it by a mean 22% (0.24 eV) in r²SCAN+rVV10, and by up to 2 eV, with a change of sign. It moved 78 plain overlayers' shifts by a mean 4%, and seven of those by 0.05 to 0.5 eV.", "lowest_structure_in_r²SCAN+rVV10": "Back bonds broken in the cell, besides those of the atoms that were exchanged: 0. Added atoms that lie beneath a neighbour: 2. New bonds among the surface's own atoms: 6 Ga–F.", "reaction_energies_eV (negative is downhill)": [{"reaction": "N(surface) + 3 HF(g) → 3 F(surface) + NH₃(g)", "mean_from_the_starting_surface": {"r²SCAN+rVV10": -3.03, "RPBE": -1.51, "rev-vdW-DF2": -2.33, "HSE06": -2.12}, "methods_on_its_sign": "they agree", "mean_from_1_to_2_in_the_cell": {"r²SCAN+rVV10": -2.71, "RPBE": -1.21, "rev-vdW-DF2": -1.99, "HSE06": -1.86}}, {"reaction": "N(surface) + 3/2 F₂(g) → 3 F(surface) + 1/2 N₂(g)", "mean_from_the_starting_surface": {"r²SCAN+rVV10": -10.48, "RPBE": -8.8, "rev-vdW-DF2": -9.62, "HSE06": -9.73}, "methods_on_its_sign": "they agree"}], "taking_off_an_atom": {"about": "The energy to take one atom of the surface into the gas, alone or with ligands from within 5 Å. PET-MAD-S ranked up to 12 unlike atoms that have enough within that reach, mostly with only their own and the nearest others, and DFT relaxed what the easiest of those left behind. That had no further search, so each value is an upper bound on its reaction's energy in this cell. A lone atom was taken from a modified site. Bonds and moves are net changes, since a like atom can drop into the hole. Only these products were tried.", "from_this_surface": [{"leaves_as": "GaF₃(g)", "its_unpaired_electrons_in_r²SCAN+rVV10": 0, "energy_eV": {"r²SCAN+rVV10": 4.94, "RPBE": 2.5, "rev-vdW-DF2": 4.09, "HSE06": 3.74}, "methods_on_the_sign": "they agree", "bonds_cut": {"Ga–N": 2, "Ga–F": 6}, "its_ligands": "It had 3 of its 3 ligands, but by the net change it left 1 of those behind, and took 1 from other atoms.", "atoms_tried": 12, "largest_move_of_the_rest_Å": 0.83}]}, "the_modified_layer": {"about": "All in r²SCAN+rVV10, as means over each group. For the surface's own atoms, two numbers are the values before and after the modification. Bonds are judged by distance. A back bond joins two of the starting surface's atoms, other than H and terminal groups, and counts as broken once it's 25% longer or another atom has gone into it. ICOHP (more negative for a stronger covalent bond, and not a bond energy) and the bond order ICOBI come from our DFT code's own, still provisional projection, and compare only between bonds of the same elements. Bader's charges are left out where their basins are in doubt. Löwdin's depend on the projection, and show only trends. The starting surface already has atoms like the added ones, so which count as added, here and in the structure, goes only by matching their places, and differs from the net change. That also counts any contact that has only slipped across our limit for a bond, with hardly a move.", "added_atoms": [{"atoms": "3 F, bonded to 2 Ga", "height_over_those_Å": 1.21, "Bader_charge_e": -0.76, "Löwdin_charge_e": -0.44, "F–Ga": {"length_Å": 1.977, "ICOHP_eV": -3.92, "ICOBI": 0.35}}, {"atoms": "2 F, bonded to 3 Ga, with at least one of those over 0.6 Å above it", "height_over_those_Å": -0.17, "Bader_charge_e": -0.81, "Löwdin_charge_e": -0.42, "F–Ga": {"length_Å": 2.162, "range_Å": [1.9, 2.35], "ICOHP_eV": -2.68, "ICOBI": 0.23}}, {"atoms": "1 F, bonded to 1 Ga", "height_over_those_Å": 1.76, "Bader_charge_e": -0.73, "Löwdin_charge_e": -0.5, "F–Ga": {"length_Å": 1.758, "ICOHP_eV": -7.13, "ICOBI": 0.65}}], "net_change_in_the_count_of_F_atoms, by_their_bonds_to_atoms_other_than_H": {"F with 1": -2, "F with 2": 5, "F with 3": 3}, "lowest_and_highest_added_atom_over_the_starting_top_Å": [-2.72, 0.1], "mean_distance_to_the_nearest_like_added_atom_Å": {"F": 3.84}, "the_surface's_atoms": [{"atoms": "5 Ga, bonded to 1 F of the added atoms", "rise_Å": 0.1, "Bader_charge_e": [1.75, 1.83], "change_of_Löwdin_charge_e": 0.07, "back_bonds_an_atom": {"before": 4.2, "kept": 3.4, "lost_in_the_exchange": 0.8, "new": {"F": 0.4}}, "kept_back_bonds": {"to": "F, N", "length_Å": [1.972, 2.043], "ICOHP_eV": [-5.16, -4.87], "ICOBI": [0.586, 0.555]}}, {"atoms": "4 Ga, bonded to 2 F of the added atoms", "rise_Å": 0.34, "Bader_charge_e": [1.8, 1.95], "change_of_Löwdin_charge_e": 0.11, "back_bonds_an_atom": {"before": 4.0, "kept": 3.0, "lost_in_the_exchange": 1.0, "new": {"F": 1.0}}, "kept_back_bonds": {"to": "F, N", "length_Å": [1.946, 1.977], "ICOHP_eV": [-5.27, -4.97], "ICOBI": [0.583, 0.541]}}], "broken_back_bonds_in_the_cell": 0}, "levels_eV": {"about": "The edges are the highest filled and lowest empty levels on the mesh, from the vacuum over the top face. The whole slab's are often states of its untreated back, so the upper half's take only levels with a third or more of their weight above about the starting slab's middle, and can jump by 1 eV or more as a level crosses that share. They are a thin slab's, which may be surface states, and aren't the bulk's ionisation energy or electron affinity.", "edges": {"r²SCAN+rVV10": {"before": {"whole_slab": [-8.38, -5.87], "upper_half": [-8.38, -5.87]}, "after": {"whole_slab": [-8.14, -5.6], "upper_half": [-8.14, -5.6]}}, "HSE06": {"before": {"whole_slab": [-8.98, -5.65], "upper_half": [-8.98, -4.97]}, "after": {"whole_slab": [-8.77, -5.44], "upper_half": [-8.77, -4.69]}}}, "rise_of_the_vacuum_level_over_the_held_atoms'_potential": {"r²SCAN+rVV10": -0.21, "RPBE": -0.21, "rev-vdW-DF2": -0.2, "HSE06": -0.17}}, "other_structures": {"others_that_r²SCAN+rVV10_relaxed_to_within_0.01_to_0.2_eV_a_cell": 7, "some_with_other_sites_or_bonds (which needn't be the next lowest)": [{"r²SCAN+rVV10_energy_above_this_one_eV_a_cell": 0.06, "added_atoms": "2 F bonded to 1 Ga; 2 F bonded to 2 Ga; 2 F bonded to 3 Ga, with at least one of those over 0.6 Å above it. Broken bonds of the surface's own: 0. New ones: 1."}, {"r²SCAN+rVV10_energy_above_this_one_eV_a_cell": 0.44, "added_atoms": "3 F bonded to 2 Ga; 2 F bonded to 2 Ga, with at least one of those over 0.6 Å above it; 1 F bonded to 1 Ga. Broken bonds of the surface's own: 3."}]}, "structure": {"about": "Relaxed in r²SCAN+rVV10, in Cartesian Å, and without its 57 deepest atoms.", "cell": [[11.006, 0.0, 0.0], [-5.503, 9.531, 0.0], [0.0, 0.0, 31.0]], "added": ["F 1.82 9.49 13.27", "F 5.64 9.24 12.91", "F 5.20 3.17 12.90", "F 0.11 6.50 12.83", "F -1.95 9.51 10.47", "F 3.71 6.26 10.46"], "others": ["F 8.65 2.12 12.72", "F 8.05 4.86 12.67", "F 0.14 3.48 12.64", "F 2.76 1.30 12.60", "F -2.63 8.14 12.58", "F 5.25 6.23 12.58", "F 2.87 4.95 12.56", "F 3.07 7.43 12.51", "F 4.91 0.03 12.51", "Ga -3.83 9.51 11.69", "Ga 4.67 1.74 11.68", "Ga 4.68 8.06 11.68", "Ga -0.85 7.81 11.67", "Ga 4.64 4.61 11.66", "Ga 1.71 6.37 11.64", "Ga 7.34 0.02 11.51", "Ga 7.48 3.22 11.44", "Ga 7.36 6.25 11.39", "Ga 9.98 1.68 11.37", "Ga 1.76 3.20 11.37", "Ga -0.83 4.74 11.33", "N 6.44 1.63 10.83", "N 3.68 9.52 10.80", "N 0.85 1.56 10.80", "N 6.43 7.89 10.79", "N 0.91 7.97 10.79", "N 3.63 3.13 10.78", "N -1.79 6.36 10.76", "N 6.37 4.70 10.73", "N 0.99 4.85 10.67", "N -1.79 3.26 10.58", "Ga 6.43 1.60 8.88", "Ga 0.92 7.96 8.87", "Ga 3.66 9.53 8.86", "Ga 6.42 7.92 8.86", "Ga 3.66 3.16 8.85", "Ga 0.89 1.58 8.85", "Ga -1.82 6.36 8.82", "Ga 6.41 4.74 8.82", "Ga 0.94 4.79 8.76", "Ga -1.83 3.20 8.70", "Ga 3.66 0.00 8.57", "Ga 3.68 6.35 8.56", "N 7.34 0.01 8.17", "N 7.34 6.34 8.16", "N 4.60 1.60 8.16", "N 1.83 3.16 8.15", "N 4.60 7.95 8.15", "N -3.70 9.53 8.14", "N -0.90 7.94 8.14", "N 10.09 1.57 8.13", "N 4.58 4.74 8.13", "N 7.32 3.17 8.12", "N 1.83 6.39 8.12", "N -0.90 4.80 8.11"]}, "run_times": ["r²SCAN+rVV10 relaxation of the starting surface in our DFT code, with other functionals' single points (114 atoms): 426 s on 16 vCPUs (AMD EPYC).", "r²SCAN+rVV10 relaxations of a gas in our DFT code, with other functionals' single points, 5 runs (2 to 4 atoms): 56 to 1,851 s each on 8 vCPUs (AMD EPYC, Intel Xeon).", "r²SCAN+rVV10 relaxations with the treatment undone, in our DFT code (114 atoms): 731 s on 16 vCPUs (Intel Xeon).", "HSE06 single points in our DFT code, from r²SCAN+rVV10's states, 2 runs (114 to 118 atoms): 50 to 65 s each on one H100.", "basin hopping on the learned potentials PET-MAD-XS and PET-MAD-S (1.6), 2 runs (118 atoms): 1,499 to 1,508 s each on 16 vCPUs (Intel Xeon).", "random changes to structures, with no calculation: 8 s on 4 vCPUs (AMD EPYC).", "relaxations with a learned potential, and not DFT, 2 runs (118 atoms): 3 to 12 s each on one shared H100.", "r²SCAN+rVV10 relaxations of a coverage's candidates in our DFT code, with other functionals' single points, 2 runs (118 atoms): 460 to 4,150 s each on 16 vCPUs (AMD EPYC).", "r²SCAN+rVV10 relaxations of the surfaces that products leave behind, in our DFT code, with other functionals' single points (114 atoms): 1,417 s on 16 vCPUs (Intel Xeon)."]}